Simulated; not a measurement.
{"material": "amorphous Zr₅₄Ta₄₆ oxide", "family": "optical oxide films and glasses", "design": {"base": "Ta", "second": "Zr", "second_percent": 54, "third": null, "third_percent": 0, "fourth": null, "fourth_percent": 0}, "nominal_atomic_percent": {"O": 69.04, "Ta": 14.24, "Zr": 16.72}, "method": "One cell of this glass, which learned potentials quenched from the melt and DFT then relaxed. One cell's values scatter about the glass's. Springs kept the hot anions from pairing. So fast a quench leaves more disorder than a real glass has, and the composition may really crystallise or unmix. VASP then calculated the cells in r²SCAN+rVV10 at one k-point, without spin. A cell counts as relaxed if no force is over 0.15 eV/Å. A learned potential proposes how the ions follow a strain or a field, and directions in which it slides are pinned. That can leave one cell's modulus a fifth too high. The moduli are Voigt's averages, an upper bound. Neighbours are counted within 1.32 times the cation's usual distance to its three nearest anions, and their means are over the cations. The mean bond length averages each kind of bond's median. The formation energy is from the elements' crystals and molecules, whose runs had their own cutoff and k-meshes, with no correction. The electrons' responses are plain r²SCAN's. The spectrum is of independent electrons on a finer mesh, with the empty bands raised by HSE06's shift. Tauc's line is fitted where α is 30,000 to 200,000 per cm, and no gap is given where it ends well below the cells' lowest transitions. The index is at 633 nm, from ε∞ in a finite field, with that spectrum's dispersion.", "check_against_measurements": {"summary": "Against measurements on dense films and bulk glasses of oxides and oxynitrides, this method's mean error, and its root-mean-square error in a change, were: density 1% low and 5% (45 cases); Young's modulus 18% low and 21% (29 cases); index 1% high and 3% (34 cases); dielectric constant κ 3% low and 37% (76 cases); Tauc gap 13% low and 23% (31 cases, and 1 with no value). Over amorphous materials of all sorts, they were 1% high and 2% for 50 bond lengths, and 1% high and 13% for 53 coordination numbers. No formation energy or thermal conductivity was compared.", "properties": {"density": {"bar": "met", "least_change_taken_as_resolved": "12%"}, "Young's modulus": {"bar": "missed, with an error in a change of 21% (23% among films), against a bar of 11% and 64% for predicting no change", "least_change_taken_as_resolved": "26%"}, "refractive index": {"bar": "missed, with an error in a change of 4.1% among films, against a bar of 3.5% and 19% for predicting no change", "least_change_taken_as_resolved": "7%"}, "dielectric constant κ": {"bar": "missed, with an error in a change of 37% (45% among films), against a bar of 15% and 90% for predicting no change", "least_change_taken_as_resolved": "57%"}, "Tauc gap": {"bar": "missed, with an error in a change of 23%, against a bar of 9% and 39% for predicting no change", "least_change_taken_as_resolved": "26%"}, "mean bond length": {"bar": "missed, with an error in a change of 2.7% among films, against a bar of 2% and 22% for predicting no change", "least_change_taken_as_resolved": "4%"}, "mean coordination number": {"bar": "missed, with an error in a change of 13% (15% among films), against a bar of 10% and 69% for predicting no change", "least_change_taken_as_resolved": "17%"}}}, "known_limit": "In the comparison with measurements, five of nine films with much La or Zr had a calculated κ of 1.6 to 1.8 times the measured one, though two of LaLuO₃ had a third too little. So a rise in κ that comes from adding either may not be real.", "atoms_in_the_cell": {"O": 69, "Ta": 14, "Zr": 17}, "density_g_per_cm3": 6.695, "youngs_modulus_gpa": 138.897, "mean_coordination": 6.387, "mean_bond_length_angstrom": 2.075, "formation_energy_ev_per_atom": -3.359, "static_dielectric_constant": 20.518, "refractive_index": 2.164, "tauc_gap_ev": 4.729, "bulk_modulus_gpa": 112.947, "shear_modulus_gpa": 53.626, "electronic_dielectric_constant": 4.507, "hse06_gap_between_levels_at_gamma_ev": 4.67, "failures": [], "structure_from_the_learned_potential": {"cubic_cell_side_angstrom": 10.923, "positions_angstrom": {"O": [[0.583, 10.821, 9.165], [4.501, 0.81, 9.203], [8.747, 5.337, 4.946], [6.277, 4.152, 5.805], [9.057, 4.911, 7.706], [2.006, 3.875, 8.118], [9.934, 10.342, 0.592], [0.237, 4.896, 6.36], [2.302, 10.569, 0.275], [4.632, 8.813, 1.488], [6.013, 3.329, 3.335], [8.503, 2.502, 6.184], [6.447, 7.082, 4.939], [4.746, 5.638, 3.924], [8.498, 10.187, 4.309], [2.039, 5.494, 3.962], [2.837, 3.419, 1.511], [1.543, 8.213, 10.122], [3.296, 3.264, 4.104], [8.575, 7.273, 7.25], [2.338, 0.609, 2.534], [1.89, 8.727, 2.025], [6.912, 5.254, 9.45], [5.259, 6.935, 7.362], [4.561, 6.818, 10.085], [0.135, 6.723, 8.056], [9.815, 0.48, 5.829], [7.565, 9.221, 1.962], [10.572, 6.778, 2.303], [10.687, 2.339, 8.572], [5.724, 2.605, 8.162], [4.558, 1.099, 1.316], [10.492, 4.21, 1.52], [3.316, 5.645, 6.267], [10.617, 9.465, 7.069], [9.691, 8.476, 9.536], [3.501, 8.272, 5.155], [9.973, 5.348, 10.118], [6.973, 8.408, 9.261], [4.119, 3.986, 9.693], [3.736, 0.764, 5.026], [10.842, 0.737, 3.299], [2.242, 9.341, 7.859], [0.339, 7.482, 5.283], [2.498, 1.832, 9.965], [5.009, 5.089, 1.378], [8.977, 8.025, 5.005], [8.394, 0.059, 9.491], [5.88, 9.457, 3.88], [2.678, 6.338, 1.721], [8.133, 2.478, 9.125], [8.869, 2.049, 0.923], [4.004, 9.239, 9.803], [6.534, 10.63, 0.117], [7.811, 4.475, 2.031], [6.304, 2.76, 0.226], [7.762, 6.787, 2.819], [2.603, 0.877, 7.636], [0.028, 9.171, 3.419], [4.957, 9.622, 7.334], [1.335, 10.538, 5.438], [0.541, 1.61, 0.901], [7.034, 0.975, 2.807], [8.242, 7.191, 0.186], [6.498, 1.16, 5.379], [1.137, 2.275, 6.053], [8.827, 2.574, 3.484], [0.811, 3.102, 3.635], [3.767, 3.054, 6.578]], "Ta": [[3.69, 2.57, 8.412], [4.565, 6.795, 5.562], [5.316, 5.133, 10.466], [8.255, 1.215, 4.774], [3.414, 4.85, 2.683], [10.248, 9.523, 5.136], [9.765, 6.388, 6.099], [2.724, 10.672, 9.326], [7.224, 2.622, 1.87], [2.833, 1.614, 0.955], [10.486, 2.588, 2.353], [0.417, 8.486, 8.642], [7.45, 8.457, 3.771], [5.26, 8.301, 8.645]], "Zr": [[9.223, 5.812, 1.301], [9.852, 1.241, 10.166], [1.165, 7.302, 3.308], [0.103, 4.432, 8.442], [8.614, 6.577, 9.132], [7.516, 3.568, 7.476], [2.033, 4.184, 5.761], [8.212, 9.335, 10.894], [0.427, 0.783, 7.236], [3.121, 8.061, 0.553], [1.77, 1.374, 4.318], [5.074, 2.574, 5.061], [5.714, 10.357, 2.004], [6.576, 1.301, 9.689], [6.973, 5.206, 3.943], [3.33, 10.073, 6.149], [0.625, 10.388, 1.816]]}}, "structure_relaxed_by_dft": {"cubic_cell_side_angstrom": 10.877, "positions_angstrom": {"O": [[0.591, 10.749, 9.131], [4.483, 0.794, 9.174], [8.723, 5.292, 4.907], [6.233, 4.145, 5.781], [9.028, 4.909, 7.662], [2.007, 3.843, 8.114], [9.886, 10.302, 0.592], [0.238, 4.876, 6.343], [2.316, 10.527, 0.279], [4.65, 8.758, 1.479], [5.965, 3.3, 3.312], [8.472, 2.51, 6.16], [6.42, 7.041, 4.915], [4.713, 5.588, 3.936], [8.448, 10.135, 4.333], [2.03, 5.466, 3.946], [2.787, 3.426, 1.464], [1.527, 8.186, 10.109], [3.267, 3.223, 4.055], [8.505, 7.259, 7.202], [2.323, 0.618, 2.514], [1.937, 8.712, 2.039], [6.912, 5.217, 9.365], [5.272, 6.847, 7.334], [4.598, 6.743, 10.055], [0.1, 6.701, 8.024], [9.779, 0.492, 5.791], [7.536, 9.189, 1.976], [10.552, 6.793, 2.278], [10.643, 2.32, 8.537], [5.687, 2.589, 8.098], [4.564, 1.147, 1.348], [10.459, 4.213, 1.525], [3.247, 5.648, 6.272], [10.559, 9.442, 7.05], [9.641, 8.457, 9.497], [3.458, 8.212, 5.09], [9.95, 5.328, 10.081], [6.956, 8.392, 9.218], [4.097, 3.962, 9.66], [3.726, 0.753, 4.988], [10.783, 0.747, 3.284], [2.234, 9.27, 7.817], [0.347, 7.467, 5.278], [2.474, 1.807, 9.903], [4.994, 5.061, 1.405], [8.95, 7.964, 4.951], [8.351, 0.056, 9.432], [5.837, 9.438, 3.895], [2.661, 6.309, 1.708], [8.1, 2.481, 9.089], [8.818, 2.054, 0.92], [3.992, 9.165, 9.76], [6.51, 10.626, 0.143], [7.763, 4.45, 1.997], [6.254, 2.843, 0.177], [7.731, 6.747, 2.803], [2.6, 0.847, 7.582], [0.029, 9.14, 3.388], [4.926, 9.546, 7.296], [1.331, 10.482, 5.402], [0.54, 1.607, 0.891], [7.034, 0.972, 2.822], [8.188, 7.163, 0.183], [6.46, 1.138, 5.379], [1.135, 2.262, 6.037], [8.773, 2.597, 3.464], [0.785, 3.112, 3.661], [3.731, 3.052, 6.526]], "Ta": [[3.651, 2.569, 8.361], [4.533, 6.746, 5.551], [5.356, 5.031, 10.442], [8.213, 1.225, 4.75], [3.4, 4.817, 2.656], [10.212, 9.488, 5.111], [9.715, 6.358, 6.073], [2.727, 10.605, 9.283], [7.16, 2.622, 1.847], [2.824, 1.616, 0.937], [10.434, 2.587, 2.353], [0.422, 8.471, 8.614], [7.41, 8.414, 3.769], [5.248, 8.212, 8.62]], "Zr": [[9.198, 5.807, 1.304], [9.799, 1.239, 10.13], [1.192, 7.29, 3.311], [0.103, 4.42, 8.419], [8.598, 6.564, 9.083], [7.472, 3.585, 7.446], [2.012, 4.173, 5.701], [8.169, 9.297, 10.852], [0.414, 0.792, 7.21], [3.137, 8.004, 0.553], [1.759, 1.373, 4.297], [5.04, 2.54, 5.038], [5.685, 10.328, 2.029], [6.542, 1.291, 9.626], [6.938, 5.175, 3.927], [3.33, 10.004, 6.1], [0.634, 10.332, 1.795]]}}, "run_times": ["melt and quench on the learned potential PET-MAD-S 1.6 (with VASP's single points, to correct its pressure), 6 runs (97 to 100 atoms): 4,571 to 6,487 s each on 4 vCPUs (AMD EPYC, Intel Xeon).", "r²SCAN+rVV10 relaxation in VASP, 6 runs (97 to 100 atoms): 451 to 1,132 s each on 16 vCPUs (AMD EPYC, Intel Xeon).", "r²SCAN response to a field in VASP, 4 runs (97 to 100 atoms): 1,286 to 4,503 s each on 16 vCPUs (AMD EPYC, Intel Xeon).", "r²SCAN+rVV10 force constants in VASP, 4 runs (97 to 100 atoms): 523 to 676 s each on 16 vCPUs (AMD EPYC, Intel Xeon).", "r²SCAN+rVV10 elastic constants in VASP, 5 runs (97 to 100 atoms): 746 to 2,002 s each on 16 vCPUs (AMD EPYC, Intel Xeon).", "HSE06 levels in VASP, 4 runs (97 to 100 atoms): 162 to 438 s each on 16 vCPUs (AMD EPYC, Intel Xeon).", "r²SCAN optical spectrum in VASP, 4 runs (97 to 100 atoms): 842 to 1,403 s each on 16 vCPUs (AMD EPYC, Intel Xeon).", "r²SCAN response to a field in VASP (again, by damped steps, as the Born charges had missed their sum rule) (100 atoms): 2,277 s on 16 vCPUs (Intel Xeon).", "r²SCAN+rVV10 elastic constants in VASP, with no result: 1,248 s on 16 vCPUs (AMD EPYC)."]}